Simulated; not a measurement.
{"fragment": "C2H2", "formula": "C2H2", "covered_by": "Si*, 9 in the cell, or 7.3 a nm²", "face": "tetragonal MoSi₂(112)", "about": "Part of a network of reactions for the thermal atomic layer deposition of MoSi2 on itself. The slab was cut from the crystal at rev-vdW-DF2's lattice (a = 3.215, c = 7.867 Å), and is 8.3 Å thick, with its lowest 57% of atoms held and Si outermost. In rev-vdW-DF2 it had the lowest surface energy of 19 endings of 9 low-index faces that aren't polar, each in its smallest cell, at chemical potentials midway between those of the film's equilibria with its two neighbouring solids. In rev-vdW-DF2's tests of this slab with Cl, CO and an adatom, a finer k-mesh than the energies' moved an energy of adsorption by up to 0.02 eV (1.8%), a wider cell (where the site was the same) by 0.03 eV (2.3%), and more held layers by 0.09 eV (7.4%), where the percentages are of those energies' mean size. Its outer atoms shift off their symmetric places, in patterns that lie within 0.02 eV a cell of one another. The film is taken to be this form of the crystal, though it may grow in another, or be amorphous.", "method": "Plane-wave PAW DFT in our DFT code. rev-vdW-DF2 made the structures and vibrations, from starts that learned potentials proposed, and r²SCAN+rVV10, optB88-vdW and RPBE are single points on those structures. optB88-vdW is close kin to rev-vdW-DF2, so their agreement shows little. RPBE has no dispersion, so it binds large fragments too weakly, to the slab and to each other. A star marks what is adsorbed. Energies are electronic, with no zero-point energy unless they say so. PET-MAD ran with D3 dispersion. The slab is Mo24Si60, with its lowest 48 atoms held, in a cell of 1.24 nm² by 25 Å, with a dipole correction. Its k-mesh is 2×2 shifted for structures and 3×3 for energies, which are extrapolated from a Gaussian smearing of 0.2 eV. Each energy had a search for lower electronic states. rev-vdW-DF2's also tested for a magnet, and the other methods have spin only where it found one. In a bond or a structure the slab's atoms are marked (s) and the layer's (l), and z is from the slab's highest atom under the layer alone. Atoms count as bonded within 1.22 times the sum of their covalent radii plus 0.1 Å, and hollows of different stacking aren't told apart. Wavenumbers are with the slab held still, so by the reduced mass the stretch of a bond to one of its atoms is too low, by up to about half where that atom is much the lighter. The layer is held still too, so the stretch of a heavy atom's bond to one of its light atoms can be several times too low. The layer serves as the surface. Its atoms stay near their places in the lowest arrangement found in which all touch the slab, and none of the slab's moves by over about 1.8 Å. Each energy is taken against that layer alone. Whatever the equation names is added to the whole layer. Whether such a layer would form, or last at a process's temperature, isn't tested here.", "the_layer_alone_in_rev-vdW-DF2": {"copies_by_their_bonds": {"Si to 1 Mo and 3 Si": 4, "Si to 1 Mo and 1 Si": 2, "Si to 1 Mo and 2 Si": 2, "Si to 2 Mo and 5 Si": 1}, "contacts_of_bonding_length_between_copies": {"Si–Si": 6}, "it_rebuilds_the_face": "It moves atoms of the slab by up to about 1.8 Å."}, "known_errors": ["Against 9 binding energies of H, O and small molecules on Ru, Rh and Ir, derived from measurements, the mean absolute error was 0.33 eV (29% of the mean size) in rev-vdW-DF2, 0.49 (43%) in r²SCAN+rVV10, 0.33 (29%) in optB88-vdW and 0.29 (25%) in RPBE. In rev-vdW-DF2, all of them were too strong. RPBE's error is mostly that of NH₃ and two alkanes, which it binds too weakly or not at all. In rev-vdW-DF2, 7 differences between them of over 0.2 eV (0.61 on average) were 25% off, and 100% had the right sign. So rev-vdW-DF2 missed our pass mark (0.2 eV and 25%, with differences under 50% off and 85% right in sign). Trends between faces are barely tested. No measured case had a halogen, a precursor or a large ligand, or was on Mo or a compound.", "That check is of clean faces. Among spectators only two values were checked, water's binding among O on Ru and CO's barrier to burning among O on Rh (with 0.44 of a layer, against the measured 0.5), and the mean absolute error was 0.18 eV (20% of the mean size) in rev-vdW-DF2, 0.33 (37%) in r²SCAN+rVV10, 0.18 (21%) in optB88-vdW and 0.27 (30%) in RPBE. These are too few for a pass.", "A lower arrangement may exist. A fragment that is no step's reactant has seldom had such a start.", "Of 161 random states and tops on covered faces, a search twice as long from another seed found one lower by over 0.1 eV for 29 (18%), by 1.12 eV at most, and only a higher one for 25. It found one for 1 of the 2 that had none.", "In 14 random cases with no spin in the narrower cells, VASP's r²SCAN+rVV10 gave the saddles' heights over their two ends within 0.008 eV of this program's on average (1.0% of their mean size), and 0.04 eV at worst."], "search": "The learned potential PET-MAD relaxed 40 starts, and then 16 changes to the lowest. Another learned potential relaxed the lowest again, with more starts. DFT relaxed 3 of the proposed structures.", "reaction": "C2H2(g) → C2H2*", "its_energy_eV": {"covered": {"rev-vdW-DF2": -2.5, "r²SCAN+rVV10": -2.78, "optB88-vdW": -2.52, "RPBE": -1.98, "range": "0.80 eV, 33% of their mean size (0.28 eV without RPBE)", "signs": "agree"}, "clean": {"rev-vdW-DF2": -2.32, "r²SCAN+rVV10": -2.58, "optB88-vdW": -2.24, "RPBE": -1.64}}, "rise_from_the_clean_face_eV": {"rev-vdW-DF2": -0.18, "r²SCAN+rVV10": -0.2, "optB88-vdW": -0.28, "RPBE": -0.33, "range": "0.15 eV, 61% of their mean size (0.10 eV without RPBE)", "signs": "agree"}, "in_rev-vdW-DF2": {"bonded": "C to 1 Si (×2)", "bonded_on_the_clean_face": "C to 1 Mo and 1 Si (×2)", "bonds_to_the_slab_Å": {"C1–Si(l)": [1.87], "C3–Si(l)": [1.87]}, "own_bonds_Å": {"C1–H2": 1.1, "C1–C3": 1.35, "C3–H4": 1.1}, "bader_charge_e": -1.36, "bader_charges_e": {"C1": -0.72, "H2": 0.04, "C3": -0.72, "H4": 0.04}, "work_function_eV": {"the_layer_alone": 4.62, "with_it": 4.37}, "structure_Å": "C1 0.00 0.00 2.19; H2 -0.47 -0.25 3.15; C3 1.19 0.62 2.11; H4 1.76 0.93 3.00; Si(l) -0.82 -0.30 0.54; Si(l) 1.75 1.11 0.39"}, "doubts": ["Some of these results are doubtful; see the notes after them."], "notes_on_the_results": {"doubts": ["C2H2* moves an atom of the slab or the layer by 1.08 Å, so it doesn't simply lie on the face as that was cut."]}, "run_times": ["a search for a fragment's layers with the learned potential PET-MAD (113 atoms): 2,237 s on 16 vCPUs (AMD EPYC).", "anneals by molecular dynamics, and relaxations with a learned potential, and not DFT (93 atoms): 83 s on one shared H100.", "relaxations with a learned potential, and not DFT, 2 runs (93 to 97 atoms): 1 to 16 s each on one shared H100.", "rev-vdW-DF2 relaxation of a slab in our DFT code, 8 runs (93 to 97 atoms): 57 to 166 s each on 16 vCPUs (AMD EPYC).", "rev-vdW-DF2 single point on a slab in our DFT code, with a search for lower electronic states, 5 runs (93 to 97 atoms): 15 to 201 s each on 16 vCPUs (AMD EPYC).", "a search for a fragment's poses with the learned potential PET-MAD (97 atoms): 263 s on 16 vCPUs (AMD EPYC).", "r²SCAN+rVV10 single point on a slab in our DFT code, with a search for lower electronic states, 3 runs (93 to 97 atoms): 89 to 248 s each on 16 vCPUs (AMD EPYC, Intel Xeon).", "optB88-vdW single point on a slab in our DFT code, with a search for lower electronic states, 3 runs (93 to 97 atoms): 35 to 65 s each on 16 vCPUs (AMD EPYC, Intel Xeon).", "RPBE single point on a slab in our DFT code, with a search for lower electronic states, 3 runs (93 to 97 atoms): 24 to 38 s each on 16 vCPUs (AMD EPYC).", "rev-vdW-DF2 force constants of an adsorbate by finite differences in our DFT code (97 atoms): 511 s on 16 vCPUs (Intel Xeon)."]}